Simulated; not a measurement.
{"formula": "ZnCO3", "space_group": "R-3c", "property": "point defect", "of": {"defect": "interstitial Zn"}, "method": {"name": "r²SCAN supercell at one k-point, searched from several starting structures in PBEsol, relaxed in VASP, given its energies by single points in our DFT code, corrected for its size, and set against HSE06's band edges", "program": "VASP 6.6.1 for the supercells' structures, with our DFT code for their energies, our DFT code for the band edges and the permittivity, and pydefect 0.10.1 for the correction", "known_error": "This sort of defect wasn't checked systematically, but donors' levels deeper than 0.1 eV were 0.4 eV from measured ones on average, and anion vacancies' 0.6 eV; formation energies were 0.5 eV off for Schottky and Frenkel pairs, nearly all in halides, and a like calculation of neutral oxygen vacancies was 0.8 eV off. All those tests but the oxygen vacancies' had VASP's energies for the supercells, and not our DFT code's. The cells weren't relaxed again in our DFT code, which would usually change the energies only slightly. A capture's relaxation and emission peak are more sensitive to that."}, "notes": ["Charges from +2 to 0 were calculated, in a supercell of 110 atoms whose images lie 10.3 Å apart. There, at one mean-value k-point, away from Γ, VASP relaxed seven defect structures with PBEsol, and then, with r²SCAN, the best at each charge that the defect held. A relaxation stops, often at its first step in the second functional, once it is predicted to gain under 4 meV more in the first or 8 meV in the second, and that gain is counted. One that runs out of steps may have up to 50 meV left. The size correction (after Kumagai and Oba) uses a static permittivity of 8.9 to 10.1 by axis.", "The remaining notes are on the crystal's structure and ground state.", "The gap in r²SCAN is typically 20 to 30% too narrow, by our tests."], "caution": "Some of these results are doubtful; see the notes after them.", "structure": {"cell": {"a": 4.65, "c": 14.959}, "sites": [["Zn", "6b", 0, 0, 0], ["C", "6a", 0, 0, 0.25], ["O", "18e", 0.2763, 0, 0.25]], "relaxed_in": "r²SCAN", "starting_structure": "a measured one from the Crystallography Open Database"}, "values": {"host_band_gap_eV": 5.83, "stable_charges": [2, 1, 0], "further_charges_may_be_stable": true, "transition_levels": [{"charges": "+2/+1", "above_valence_band_eV": 3.25, "below_conduction_band_eV": 2.57}, {"charges": "+1/0", "above_valence_band_eV": 3.77, "below_conduction_band_eV": 2.05}], "formation_energy_with_fermi_level_at_valence_band_top_eV": {"+2": -1.95, "+1": 1.3, "0": 5.07}, "formation_energy_with_fermi_level_in_mid_gap_eV": 3.87, "growth_for_these_energies": {"favours_the_defect": "most", "chemical_potentials_from_elements_at_0_K_eV": {"Zn": -0.97}, "in_equilibrium_with": ["elemental C", "solid ZnO from the Materials Project"]}, "opposite_growth": {"chemical_potentials_from_elements_at_0_K_eV": {"Zn": -2.67}, "in_equilibrium_with": ["O₂ gas at 1000 K and 1 bar", "solid CO₂ from the Materials Project"], "adds_to_formation_energy_eV": 1.7}, "unpaired_electrons": {"+2": 0, "+1": 1, "0": 0}, "capture_of_a_carrier": {"charge_before": 1, "captures": "hole", "zero_phonon_line_eV": 3.25, "relaxation_energy_eV": 1.49, "mean_phonon_energy_meV": 68, "huang_rhys_factor": 21.9, "classical_barrier_to_nonradiative_capture_eV": 0.52, "emission_peak_if_radiative_eV": 1.76, "emission_width_at_300_K_eV": 0.81}}, "ground_state": {"method": "r²SCAN", "program": "our DFT code", "energy_above_hull_meV_per_atom": 0, "magnetic_order": "none"}, "notes_on_the_results": {"notes": ["Aligned by the mean electrostatic potential, HSE06's valence-band top lies 0.97 eV below r²SCAN's, and its conduction-band bottom 0.48 eV above r²SCAN's, whose gap is 4.37 eV with the supercell's settings. Unless it is said below, a deep level stays put while those edges move, so its depth changes by that edge's shift.", "The formation energies and levels are from single points in our DFT code with r²SCAN, at the same k-point, on the structures that VASP relaxed: the perfect cell's and the defect's at charges of +2, +1 and 0. The elements' energies are our DFT code's too, as the chemical potentials are. The structures, the spins, the orbitals that decide which states count and the relaxation that follows a capture are VASP's. So are r²SCAN's own gap and band edges above, and the energy by which the perfect crystal traps a carrier, which therefore compares only roughly with the energies here.", "At a charge of +2, it has 3 O at 1.85 Å, and one Zn atom has moved 1.3 Å away from it. At a charge of +1, with one unpaired electron and 63% of the atoms' spin on two Zn, it has 3 O at 1.91 Å and 1 Zn at 2.29 Å, and one Zn atom has moved 1.1 Å away from it. At a charge of 0, it has 3 O at 1.98 Å and 1 Zn at 2.13 Å, and one Zn atom has moved 1.1 Å away from it.", "From its element at 0 K, whatever else that would form, it costs 0.97 eV less.", "At a charge of +1 the defect can capture a hole from the valence-band top, which frees 3.25 eV. The atoms then move, by 3.3 amu^½ Å in mass-weighted distance, and give 1.49 eV to phonons, so the emission peaks at 1.76 eV. Of that relaxation, 0.41 eV is the correction for the cell's size, mostly for the ions' polarisation beyond it. The motion and its forces are only those within the cell. By the forces that set off that motion, the phonons' mean energy is 68 meV, and so the Huang–Rhys factor is 22. That makes the band 0.75 eV wide at half its height in the cold, and 0.81 eV at 300 K. The two states' parabolas cross 0.52 eV up, which is the classical barrier to capture without light. Any error in HSE06's gap passes into these energies. Stiff modes rule the phonons' mean energy, so the Huang–Rhys factor is a lower bound. The hole is taken from its band's edge, though by this method it first traps itself in this crystal, by 0.37 eV, which would lower the zero-phonon line by as much. In our tests in GaN, this method's emission peaks were 0.15 to 0.9 eV too low.", "No run was made at a negative charge, since the search stops where PBEsol shows no level of the defect's own for more electrons, so such a state isn't ruled out.", "O₂ is taken as no richer than at 1000 K and 1 bar, and all else is at 0 K. With the Fermi level less than 0.98 eV above the valence-band top its energy is below zero, so it would form until it had pushed the Fermi level back.", "Each charge's spin was chosen at a k-point that splits degenerate levels, and in PBEsol unless another came close there, so a higher one may be the true one. Only its likeliest places were calculated, so a lower one may have been missed. Only the nearest neighbours are listed, so longer bonds may be left out. HSE06 often makes so wide a gap too narrow, by a few tenths of an eV or, in the widest, by over 2 eV, so levels may lie further from one edge or both than is given, and one just inside the true gap may be missed. The edges' error also passes into the formation energies of charged states, and of those with a shallow or localised carrier.", "The remaining notes are on the crystal's structure and ground state.", "Learned potentials relaxed some other structures of this formula and put them higher, and DFT didn't calculate them, so one may still be lower."]}, "run_times": {"this_property": ["Our DFT code, r²SCAN single point, 5 runs: from 6 s (10 atoms, 100 k-points) to 54 s (111 atoms, 1 k-point, spin-polarised, charged cell) on 4 vCPUs, summing to 2.5 min.", "Our DFT code, HSE06 single point with band energies (10 atoms, 4×4×4 k-mesh, bands at 2 k-points): 12 s on 16 vCPUs (AMD EPYC).", "Our DFT code, r²SCAN single point with band energies (10 atoms, 200 k-points, bands at 4 k-points): 6 s on 4 vCPUs (AMD EPYC).", "Our DFT code, r²SCAN DFPT Γ-point phonons, permittivity and Born charges with their ground state (10 atoms, 100 k-points, further k-points of its own for the field's response): 12 s on 16 vCPUs (AMD EPYC).", "pydefect, finite-size charge corrections, 9 runs: 2 to 3 s each on 4 vCPUs (AMD EPYC), summing to 19 s.", "Its runs, timed or not, include those on the perfect crystal, and any on an element, but not those behind its hull of competing phases."]}}